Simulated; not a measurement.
{"formula": "C15H12BrNO", "space_group": "P2_1", "property": "effective masses", "method": {"name": "r²SCAN+rVV10 without spin–orbit coupling or phonons, as the bare bands' conductivity masses, averaged over each edge's carriers at 300 K", "program": "The DFT code and BoltzTraP2 26.3.1"}, "notes": ["A carrier's mass is the harmonic mean over directions.", "The distance to the next band is the least at one k-point, among the states within 0.1 eV of the edge.", "Values are capped at 50 mₑ. A heavier mass is only rough, and the interpolation's noise can make it far too light.", "Coordinates of k are in the reciprocal axes of the conventional cell.", "The remaining notes are on the crystal's structure and ground state.", "In a crystal of molecules, the gap in r²SCAN+rVV10 was typically 35 to 45% narrower than by G₀W₀ in our tests."], "structure": {"cell": {"a": 7.914, "b": 4.598, "c": 16.67, "beta": 96.99}, "sites": [["C", "2a", 0.0701, 0, 0.2658], ["C", "2a", 0.0663, 0.0706, 0.5892], ["C", "2a", 0.0699, 0.5406, 0.136], ["C", "2a", 0.0811, 0.2228, 0.3296], ["C", "2a", 0.076, 0.8451, 0.6468], ["C", "2a", 0.0842, 0.3328, 0.077], ["C", "2a", 0.2096, 0.8629, 0.2465], ["C", "2a", 0.2093, 0.1828, 0.5616], ["C", "2a", 0.2153, 0.6454, 0.1839], ["C", "2a", 0.2387, 0.739, 0.6758], ["C", "2a", 0.2425, 0.2222, 0.064], ["C", "2a", 0.3747, 0.5333, 0.1711], ["C", "2a", 0.3719, 0.0757, 0.5915], ["C", "2a", 0.3834, 0.8498, 0.6489], ["C", "2a", 0.3853, 0.3247, 0.1121], ["H", "2a", 0.0287, 0.7515, 0.9595], ["H", "2a", 0.0576, 0.6588, 0.4332], ["H", "2a", 0.0553, 0.1199, 0.8547], ["H", "2a", 0.0536, 0.4501, 0.7664], ["H", "2a", 0.1992, 0.3549, 0.517], ["H", "2a", 0.2536, 0.5623, 0.7189], ["H", "2a", 0.2548, 0.0586, 0.0184], ["H", "2a", 0.331, 0.9189, 0.2808], ["H", "2a", 0.3709, 0.6119, 0.4095], ["H", "2a", 0.4885, 0.6095, 0.2077], ["H", "2a", 0.5083, 0.7651, 0.6706], ["H", "2a", 0.4928, 0.8721, 0.4671], ["O", "2a", 0.2226, 0.3035, 0.3627], ["N", "2a", 0.4858, 0.6817, 0.4363], ["Br", "2a", 0.3973, 0.6711, 0.9034]], "relaxed_in": "r²SCAN+rVV10", "starting_structure": "a measured one from the Crystallography Open Database"}, "values": {"electron_mass_mₑ": 14, "electron_masses_by_direction_mₑ": {"at 4° from a": 6.4, "along b": 26, "at 4° from the normal to the ab plane": 46}, "electron_density_of_states_mass_mₑ": 14, "effective_density_of_conduction_states_at_300_K_per_cm3": 1.3e+21, "conduction_bottom_at": "near k = (0, 0.46, 0)", "distance_to_the_next_conduction_band_eV": 0.0, "hole_mass_mₑ": 3.2, "hole_masses_by_direction_mₑ": {"along a": 2.0, "along b": 2.3, "normal to the ab plane": "over 50"}, "hole_density_of_states_mass_mₑ": 4.7, "effective_density_of_valence_states_at_300_K_per_cm3": 2.6e+20, "valence_top_at": "near k = (0, 0.46, 0)", "distance_to_the_next_valence_band_eV": 0.0}, "ground_state": {"method": "r²SCAN+rVV10", "program": "dft", "energy_above_hull_meV_per_atom": 232, "magnetic_order": "none"}, "notes_on_the_results": {"notes": ["Holes, whose edge lies at a point near k = (0, 0.46, 0): 1.98 mₑ along a, 2.32 along b and 1400 normal to the ab plane, with a harmonic mean of 3.21. Their density-of-states mass, with all bands and valleys, is 4.73 mₑ. Two bands meet at the edge, to within 5 meV."], "on_the_method": {"known_error": "We have no test on crystals of molecules or on bands as narrow as its electrons' and holes', whose masses depend strongly on the functional, and whose real carriers often hop as small polarons."}}, "run_times": {"this_property": ["r²SCAN+rVV10 single point with band energies, 6 runs (60 atoms, 18 k-points): from 11 s (bands at 2 k-points) to 2.9 min (bands at 320 k-points) on 16 vCPUs (Intel Xeon), summing to 11 min.", "BoltzTraP2, band interpolation and Boltzmann transport (60 atoms, 4 bands, 272 irreducible k-points): 3 s on 4 vCPUs (AMD EPYC).", "Together these used 2.9 vCPU-hours."]}}